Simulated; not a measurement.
{"formula": "TlHF2", "space_group": "I4/mcm", "property": "relaxed structure and formation energy", "method": {"name": "r²SCAN", "program": "our DFT code", "known_error": "On oxides and halides in our tests, it missed measured formation enthalpies by 0.07 eV per atom and volumes by 1% on average. Its competing phases and elements may have used any of our builds. Put on one zero, their energies agreed within 0.13 meV per atom in nine of ten, but about one magnetic run in fifty ended in another state."}, "notes": ["A learned potential took the relaxation's first steps, and DFT finished it. No distortion of lower symmetry was looked for, except any that an order of spins or orbitals brings, so the crystal may be unstable against one.", "The values with spin–orbit coupling rest on a further run, with no atom moved. All the others leave it out. In our tests on six compounds, our DFT code and VASP differed by 0.01 eV per atom on average in the coupling's effect on the formation energy.", "The hull is built from a list of measured and predicted phases of these elements, in the same method. Most of those were relaxed by a learned potential and then loosely by DFT, which in a few left the potential's cell as it was.", "Without spin–orbit coupling, which lowers free atoms of Tl, Pb, Bi and Po, the cohesive energy is too high.", "The formation energy leaves out zero-point energy, which matters with so much hydrogen.", "The formation energy is relative to hcp Tl, H₂ molecules and F₂ molecules.", "Without spin–orbit coupling, the gap in r²SCAN of a halide of Tl or Pb is typically about 10% too narrow.", "With spin–orbit coupling a gap in r²SCAN is usually too narrow, so it needn't be nearer the real one than the gap without."], "values": {"formation_energy_eV_per_atom": -1.827, "energy_above_hull_meV_per_atom": 0, "cohesive_energy_eV_per_atom": 3.37, "band_gap_eV": 3.84, "gap_is_direct": false, "least_direct_gap_eV": 4.02, "density_g_per_cm3": 6.61, "volume_Å3_per_atom": 15.28, "magnetic_order": "none", "formation_energy_with_spin_orbit_eV_per_atom": -1.778, "band_gap_with_spin_orbit_eV": 3.67, "least_direct_gap_with_spin_orbit_eV": 3.78, "dimensions_of_bonding": 3, "is_polar": false, "nearest_neighbours_Å": {"H–F": 1.14, "Tl–F": 2.89}, "neighbours": {"Tl": "8 F at 2.89 Å [distorted TlF₈ square antiprism]", "H": "2 F at 1.14 Å (180° apart)", "F": "1 H at 1.14 Å and 4 Tl at 2.89 Å"}, "shortest_distances_of_other_pairs_Å": {"Tl–Tl": 3.6}, "lowest_mixture_of_other_formulas": [{"formula": "TlH2F3", "space_group": "P2_12_12_1", "share_of_atoms": 0.75, "formation_energy_eV_per_atom": -1.793, "structure_is_by_analogy": true}, {"formula": "TlF", "space_group": "Pbcm", "share_of_atoms": 0.25, "formation_energy_eV_per_atom": -1.882, "structure_is_from": "the Materials Project"}], "energy_above_that_mixture_meV_per_atom": -12}, "structure": {"cell": {"a": 5.827, "c": 7.2}, "sites": [["Tl", "4a", 0, 0, 0.25], ["H", "4d", 0, 0.5, 0], ["F", "8h", 0.1382, 0.6382, 0]], "relaxed_in": "r²SCAN", "before_relaxation": {"source": "a calculated one, made by putting other elements into a structure from the Materials Project or the Crystallography Open Database and relaxing it with the learned potential PET-OMat", "space_group": "I4/mcm", "cell": {"a": 5.967, "c": 7.347}, "sites": [["Tl", "4a", 0, 0, 0.25], ["H", "4d", 0, 0.5, 0], ["F", "8h", 0.1368, 0.6368, 0]]}}, "notes_on_the_results": {"notes": ["Through its 8 F, Tl shares faces with 2 Tl, edges with 4 Tl, and corners with 8 Tl.", "Another structure of this formula, one from Alexandria in space group P6_3/mmc, lies 30 meV per atom above the crystal.", "The relaxed crystal is itself among the listed phases, one from OQMD.", "No moments survive from a start with parallel spins.", "The band gap is indirect, from the zone-boundary point k = (0, 0, 1) to the zone-boundary point k = (0.5, 0.5, 0). The least direct gap lies at the zone-boundary point k = (0, 0, 1). Here k is in the reciprocal axes of the conventional cell."]}, "run_times": {"relaxation_and_ground_state": ["Our DFT code, r²SCAN single point, 2 runs (8 atoms): 4 s (75 k-points) and 6 s (72 k-points, spin-polarised) on 4 vCPUs (Intel Xeon).", "Our DFT code, r²SCAN relaxation, 2 runs (8 atoms): 7 s (72 k-points, 5 steps) and 8 s (7×7×7 k-mesh, 2 steps) on 4 vCPUs (Intel Xeon).", "Our DFT code, r²SCAN single point with band energies, 2 runs (8 atoms, 72 k-points): 6 s (bands at 8 k-points) and 7 s (bands at 63 k-points) on 4 vCPUs (Intel Xeon).", "Our DFT code, r²SCAN+SOC single point with band energies (8 atoms, 75 k-points, bands at 9 k-points): 8 s on 4 vCPUs (Intel Xeon).", "Our DFT code, r²SCAN+SOC single point with band energies (8 atoms, 75 k-points, with a search for the band edges over many further k-points): 4 s on 16 vCPUs (AMD EPYC).", "Together these used 4.1 vCPU-minutes."]}}